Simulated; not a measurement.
{"formula": "C8H32Mg2N2O24", "space_group": "P-1", "property": "effective masses", "method": {"name": "r²SCAN+rVV10 without spin–orbit coupling or phonons, as the bare bands' conductivity masses, averaged over each edge's carriers at 300 K", "program": "The DFT code and BoltzTraP2 26.3.1"}, "notes": ["A carrier's mass is the harmonic mean over directions.", "The distance to the next band is the least at one k-point, among the states within 0.1 eV of the edge.", "A density-of-states mass gives the effective density of states at 300 K, and can lie under the conductivity mass where a band isn't parabolic.", "Values are capped at 50 mₑ. A heavier mass is only rough, and the interpolation's noise can make it far too light.", "Coordinates of k are in the reciprocal axes of the conventional cell.", "The remaining notes are on the crystal's structure and ground state.", "In a crystal of molecules, the gap in r²SCAN+rVV10 was typically 35 to 45% narrower than by G₀W₀ in our tests."], "caution": "The crystal's structure or ground state is in some doubt; see the notes after the results.", "structure": {"cell": {"a": 6.59, "b": 9.133, "c": 10.601, "alpha": 102.09, "beta": 105.97, "gamma": 99.78}, "sites": [["N", "2i", 0.0675, 0.3637, 0.4834], ["H", "2i", -0.0638, 0.333, 0.1608], ["H", "2i", -0.0353, 0.5757, 0.1344], ["H", "2i", 0.0805, 0.3568, 0.9897], ["H", "2i", 0.1719, 0.0422, 1.0097], ["H", "2i", 0.2128, 0.958, 0.882], ["H", "2i", 0.1497, 0.1755, 0.4177], ["H", "2i", 0.2238, 0.041, 0.6452], ["H", "2i", 0.2512, 0.2181, 0.6613], ["H", "2i", 0.19, 0.4047, 0.2157], ["H", "2i", 0.2923, 0.8284, 0.4644], ["H", "2i", 0.3092, 0.1843, 0.3378], ["H", "2i", 0.3469, 0.7238, 0.3458], ["H", "2i", 0.3584, 0.824, 0.107], ["H", "2i", 0.4114, 0.337, 0.9302], ["H", "2i", 0.4422, 0.703, 0.9476], ["H", "2i", 0.4402, 0.9839, 0.2164], ["Mg", "2i", 0.0631, 0.882, 0.2331], ["C", "2i", 0.1307, 0.6305, 0.587], ["C", "2i", 0.2001, 0.4939, 0.5703], ["C", "2i", 0.2677, 0.7792, 0.6892], ["C", "2i", 0.4268, 0.4891, 0.6476], ["O", "2i", 0.0832, 0.3369, 0.8949], ["O", "2i", 0.0522, 0.4047, 0.1481], ["O", "2i", 0.143, 0.0383, 0.9143], ["O", "2i", 0.1504, 0.1238, 0.6597], ["O", "2i", 0.2003, 0.1103, 0.353], ["O", "2i", 0.2816, 0.7913, 0.8115], ["O", "2i", 0.2437, 0.7839, 0.3657], ["O", "2i", 0.3474, 0.8843, 0.6442], ["O", "2i", 0.3086, 0.9146, 0.1466], ["O", "2i", 0.4526, 0.363, 0.6698], ["O", "2i", 0.429, 0.3873, 0.3169], ["O", "2i", 0.5575, 0.3253, 0.9694]], "relaxed_in": "r²SCAN+rVV10", "starting_structure": "a measured one from the Crystallography Open Database"}, "values": {"electron_mass_mₑ": "over 50", "electron_masses_by_direction_mₑ": {"at 2° from a": 23, "at 12° from b": "over 50", "normal to the ab plane": "over 50"}, "electron_density_of_states_mass_mₑ": 15, "effective_density_of_conduction_states_at_300_K_per_cm3": 1.5e+21, "conduction_bottom_at": "zone-boundary point k = (0.5, 0, −0.5)", "distance_to_the_next_conduction_band_eV": 0.68, "hole_mass_mₑ": 21, "hole_masses_by_direction_mₑ": {"at 2° from a": 9.2, "at 12° from b": 32, "normal to the ab plane": "over 50"}, "hole_density_of_states_mass_mₑ": 9.9, "effective_density_of_valence_states_at_300_K_per_cm3": 7.8e+20, "valence_top_at": "zone-boundary point k = (0, 0, 0.5)", "distance_to_the_next_valence_band_eV": 0.19}, "ground_state": {"method": "r²SCAN+rVV10", "program": "dft", "energy_above_hull_meV_per_atom": 71, "magnetic_order": "none"}, "notes_on_the_results": {"notes": ["Electrons, whose edge lies at the zone-boundary point k = (0.5, 0, −0.5): 22.7 mₑ at 2° from a, 350 at 12° from b and 26000 normal to the ab plane, with a harmonic mean of 64. Their density-of-states mass, with all bands and valleys, is 15.1 mₑ. At the edge's own wavevector, the next band lies 0.82 eV higher. Among the states within 0.1 eV of the edge, that vertical distance falls to about 0.68 eV.", "Holes, whose edge lies at the zone-boundary point k = (0, 0, 0.5): 9.16 mₑ at 2° from a, 32.0 at 12° from b and 1000 normal to the ab plane, with a harmonic mean of 21.2. Their density-of-states mass, with all bands and valleys, is 9.91 mₑ. At the edge's own wavevector, the next band lies 0.29 eV lower. Among the states within 0.1 eV of the edge, that vertical distance falls to about 0.19 eV.", "The remaining notes are on the crystal's structure and ground state.", "The crystal's relaxation moved far from the starting structure."], "on_the_method": {"known_error": "We have no test on crystals of molecules or on bands as narrow as its electrons' and holes', whose masses depend strongly on the functional, and whose real carriers often hop as small polarons."}}, "run_times": {"this_property": ["r²SCAN+rVV10 single point with band energies, 4 runs (68 atoms, 24 k-points): from 24 s (bands at 60 k-points) to 1.8 min (bands at 320 k-points) on 16 vCPUs, summing to 3.5 min.", "BoltzTraP2, band interpolation and Boltzmann transport (68 atoms, 4 bands, 78 irreducible k-points): 3 s on 4 vCPUs (AMD EPYC).", "Together these used 55 vCPU-minutes."]}}